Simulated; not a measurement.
{"formula": "K2ZnSnSe4", "space_group": "I-42m", "property": "band gap", "method": {"name": "HSE06, without phonons or spin–orbit coupling, but for the values that name the coupling", "program": "dft", "known_error": "In our tests on 150 semiconductors to which it gave 1 to 4 eV, HSE06 missed the measured gap by 0.3 eV on average, and was up to about 1 eV too narrow in ionic ones."}, "notes": ["HSE06's band edges were sought on its k-mesh, at points where the ground state's bands lie at or near their edges, and where its own levels pointed to a narrower gap. So a place that symmetry doesn't fix is usually taken from those bands, and is only rough.", "The change that spin–orbit coupling makes to the gap is from HSE06 made self-consistent with it.", "In our tests on 16 gaps under 4 eV, HSE06 with the coupling was 0.2 eV narrower than measured on average, and it can be 1 eV narrower in an ionic crystal.", "Coordinates of k are in the reciprocal axes of the conventional cell."], "values": {"band_gap_eV": 2.73, "gap_type": "indirect", "valence_top_at": "near k = (0.2, 0.2, 0)", "conduction_bottom_at": "near k = (0, 0, 0.56)", "least_direct_gap_eV": 2.85, "least_direct_gap_at": "Γ", "band_gap_with_spin_orbit_eV": 2.64, "least_direct_gap_with_spin_orbit_eV": 2.71}, "structure": {"cell": {"a": 8.002, "c": 6.669}, "sites": [["K", "4c", 0, 0.5, 0], ["Zn", "2a", 0, 0, 0], ["Sn", "2b", 0, 0, 0.5], ["Se", "8i", 0.168, 0.168, 0.246]], "relaxed_in": "r²SCAN+rVV10", "starting_structure": "a calculated one, made by putting other elements into a structure from the Materials Project or the Crystallography Open Database and relaxing it with the learned potential PET-OMat"}, "ground_state": {"method": "r²SCAN+rVV10", "program": "dft", "energy_above_hull_meV_per_atom": 0, "band_gap_eV": 2.15, "band_gap_with_spin_orbit_eV": 2.07, "magnetic_order": "none"}, "run_times": {"this_property": ["HSE06 single point with band energies, 2 runs (8 atoms): 20 s (3×3×3 k-mesh, bands at 2 k-points) and 30 s (45 k-points, bands at 8 k-points) on 16 vCPUs.", "HSE06+SOC single point with band energies (8 atoms, 3×3×3 k-mesh, bands at 2 k-points): 98 s on 16 vCPUs (AMD EPYC).", "Together these used 39 vCPU-minutes."]}}